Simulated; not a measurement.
{"title": "Pb in place of Ge, by its depth in Ge(001)-2×1", "sort": "surface segregation", "process": "epitaxy on Ge from the vapour, or its doping, pretreatment or contamination", "equation": "Pb (deep) + Ge (shallow) → Pb (shallow) + Ge (deep)", "surface": "Ge(001)-2×1: rows of dimers, four to a cell. It is clean.", "series": [{"series": "surface segregation, as the dopant changes (crystal: Ge; face: (001)-2×1; cover: none; in a cell of four dimers)", "what_changes": "the dopant", "here": "Pb"}, {"series": "surface segregation, as the crystal changes (dopant: Pb; face: (001)-2×1; cover: none)", "what_changes": "the crystal", "here": "Ge, in a cell of four dimers"}, {"series": "surface segregation, as the face changes (dopant: Pb; crystal: Ge; cover: none)", "what_changes": "the face", "here": "(001)-2×1, in a cell of four dimers"}, {"series": "surface segregation, as the cover changes (dopant: Pb; crystal: Ge; face: (001)-2×1; in a cell of four dimers)", "what_changes": "the cover", "here": "none"}, {"series": "surface segregation, as the strain changes (dopant: Pb; crystal: Ge; face: (001)-2×1; cover: none; in a cell of four dimers)", "what_changes": "the strain", "here": "none"}], "method": {"slab": "The slab has 14 atomic layers, and was built at the bulk's r²SCAN+rVV10 lattice constants. Its lowest two layers are held, as is the underside's ending of H. The top's reconstruction and cover were chosen, and weren't tested against others. The dopant was relaxed from the lattice's sites. No other form, such as an interstitial, was searched for. For this record DFT relaxed all but the 32 held atoms of the slab's 128 (PbGe₁₁₁H₁₆), in a periodic cell of 11.31 by 11.31 Å at 90° (1.28 nm²) that is 32.5 Å high.", "dft": "Plane-wave PAW DFT in our DFT code, with a cutoff of 510 eV (around which the plane waves fade out), a 2×2 mesh of k-points shifted from Γ by 0.5 and 0.5 of a step, Gaussian smearing of 0.02 eV and a dipole correction. Structures were converged on r²SCAN+rVV10's own forces, to 0.03 eV/Å unless a doubt says otherwise, by our optimiser, in which a learned potential only chooses the next point. Each energy is then a single point with a search for lower electronic states, magnetic ones included. The values in HSE06-D3(BJ), rev-vdW-DF2 and RPBE are such single points on r²SCAN+rVV10's structures, and not those methods' own minima or saddles. RPBE has no dispersion term, so can put a state that dispersion binds, as it does a large adsorbed molecule, far too high.", "search": "Each slab was relaxed by DFT from the built lattice, with no search for rebuilt forms, so a lower form may exist."}, "known_errors": ["This sort of step missed our check against measurements. Against 6 measured segregation enthalpies on Si(001) and Ge(001), r²SCAN+rVV10 was off by 0.29 eV on average (53% of their mean size), and too low in 4. On the same structures the error was 0.30 eV (53%) in HSE06-D3(BJ), 0.26 eV (47%) in rev-vdW-DF2, 0.28 eV (51%) in RPBE. Of 9 differences over 0.3 eV between those cases, r²SCAN+rVV10 had the right sign in 8, and was off by 0.39 eV (72%) on average. The references are all one laboratory's, from growth that may not have reached equilibrium, and no compound was checked.", "On our structures, mostly of non-metals, VASP's single points repeated 133 of r²SCAN+rVV10's barriers to 0.008 eV on average (1% of their mean size), and 159 reaction energies to 0.012 eV (1%). A finer k-mesh moved such values by under 0.01 eV on average (under 1%), and by 0.17 eV at most.", "Segregation energies can depend more on the k-mesh than that average, where the dopant gives a carrier. A dopant can also give its carrier to the surface's own states, and its energy then needn't have levelled off by the deep reference's layer.", "Energies are electronic ones, extrapolated to no smearing, with no zero-point, thermal or entropy terms and no spin–orbit coupling. They hold for this slab and coverage, and the slab's size wasn't varied for this case."], "doubts": ["Some of these results are doubtful; see the notes after them."], "values": [{"quantity": "segregation energy to the top atomic layer", "definition": "The neutral slab's energy with the Pb atom there, less that with it in the ninth atomic layer, so it's negative where the shallower site is favoured. There is one Pb atom to 128 Å² of the face, so neither state is the dilute bulk's.", "eV": {"r²SCAN+rVV10": -1.22, "HSE06-D3(BJ)": -1.15, "rev-vdW-DF2": -1.17, "RPBE": -1.24}, "agreement": "The slab's 3 methods with dispersion agree on the sign, and span 0.07 eV, or 6% of r²SCAN+rVV10's value. RPBE, without dispersion, has the same sign as r²SCAN+rVV10."}, {"quantity": "segregation energy to the second atomic layer", "definition": "As for the value before, at this site.", "eV": {"r²SCAN+rVV10": -0.46, "HSE06-D3(BJ)": -0.35, "rev-vdW-DF2": -0.51, "RPBE": -0.51}, "agreement": "The slab's 3 methods with dispersion agree on the sign, and span 0.16 eV, or 35% of r²SCAN+rVV10's value. RPBE, without dispersion, has the same sign as r²SCAN+rVV10."}, {"quantity": "segregation energy to the third atomic layer (between the dimer rows)", "definition": "As for the value before, at this site.", "eV": {"r²SCAN+rVV10": -0.32, "HSE06-D3(BJ)": -0.28, "rev-vdW-DF2": -0.3, "RPBE": -0.31}, "agreement": "The slab's 3 methods with dispersion agree on the sign, and span 0.04 eV, or 12% of r²SCAN+rVV10's value. RPBE, without dispersion, has the same sign as r²SCAN+rVV10."}, {"quantity": "segregation energy to the third atomic layer (under a dimer row)", "definition": "As for the value before, at this site.", "eV": {"r²SCAN+rVV10": -0.26, "HSE06-D3(BJ)": -0.13, "rev-vdW-DF2": -0.3, "RPBE": -0.29}, "agreement": "The slab's 3 methods with dispersion agree on the sign, and span 0.17 eV, or 65% of r²SCAN+rVV10's value. RPBE, without dispersion, has the same sign as r²SCAN+rVV10."}, {"quantity": "segregation energy to the fourth atomic layer (between the dimer rows)", "definition": "As for the value before, at this site.", "eV": {"r²SCAN+rVV10": -0.21, "HSE06-D3(BJ)": -0.19, "rev-vdW-DF2": -0.18, "RPBE": -0.18}, "agreement": "The slab's 3 methods with dispersion agree on the sign, and span 0.03 eV, or 14% of r²SCAN+rVV10's value. RPBE, without dispersion, has the same sign as r²SCAN+rVV10."}, {"quantity": "segregation energy to the fourth atomic layer (under a dimer row)", "definition": "As for the value before, at this site.", "eV": {"r²SCAN+rVV10": -0.01, "HSE06-D3(BJ)": 0.09, "rev-vdW-DF2": -0.1, "RPBE": -0.09}, "agreement": "The slab's 3 methods with dispersion disagree on the sign, and span 0.19 eV."}, {"quantity": "segregation energy to the sixth atomic layer", "definition": "As for the value before, at this site.", "eV": {"r²SCAN+rVV10": -0.04, "HSE06-D3(BJ)": -0.02, "rev-vdW-DF2": -0.06, "RPBE": -0.05}, "agreement": "The slab's 3 methods with dispersion agree on the sign, and span 0.04 eV. RPBE, without dispersion, has the same sign as r²SCAN+rVV10."}], "states": {"about": "All of these are r²SCAN+rVV10's, unless a key names another method. An atom's number is its place in the cell, and a bonded neighbour is any atom within about 1.3 times the sum of the covalent radii, which at a saddle can be a mere contact. Bader's charges are left out where their basins were doubtful, and on a slab with covalent bonds between like atoms, where their signs can mislead. Löwdin's are on another scale, and are too positive by the electrons that their orbitals miss, as their mean shows. A slab's gap and edges are those of the whole thin slab at its k-points, surface states and underside included, so they aren't the material's own. Those points omit Γ, so they can overstate even the slab's gap, and serve only to compare states. The dipole is the whole cell's, and is positive where its positive end is on top.", "each": [{"state": "Pb in the top atomic layer", "formula": "PbGe₁₁₁H₁₆", "forms_relaxed_by_dft": 2, "bonded_neighbours_Å": {"Pb6": "Ge13 2.80, Ge12 2.80, Ge8 2.85"}, "loewdin_charges_e": {"Pb6": 0.14, "mean of all atoms": 0.03}, "gap_eV": {"r²SCAN+rVV10": 0.23, "HSE06-D3(BJ)": 0.53}, "band_edges_from_the_vacuum_eV": {"r²SCAN+rVV10": {"highest_filled": -4.58, "lowest_empty": -4.35}, "HSE06-D3(BJ)": {"highest_filled": -4.65, "lowest_empty": -4.12}}, "dipole_e_Å": 0.06, "positions_Å": "Pb6 6.06 6.00 26.00; Ge8 7.92 7.86 24.90; Ge12 7.09 4.31 24.01; Ge13 4.36 7.03 24.03"}, {"state": "Pb in the second atomic layer", "formula": "PbGe₁₁₁H₁₆", "forms_relaxed_by_dft": 4, "bonded_neighbours_Å": {"Pb12": "Ge6 2.65, Ge20 2.71, Ge4 2.74, Ge22 2.88"}, "loewdin_charges_e": {"Pb12": 0.21, "mean of all atoms": 0.03}, "gap_eV": {"r²SCAN+rVV10": 0.36, "HSE06-D3(BJ)": 0.64}, "band_edges_from_the_vacuum_eV": {"r²SCAN+rVV10": {"highest_filled": -4.81, "lowest_empty": -4.45}, "HSE06-D3(BJ)": {"highest_filled": -4.87, "lowest_empty": -4.22}}, "dipole_e_Å": -0.08, "positions_Å": "Ge4 9.41 3.06 25.87; Ge6 6.48 6.37 24.86; Pb12 7.22 3.86 24.42; Ge20 5.58 2.70 22.61; Ge22 8.39 5.70 22.54"}, {"state": "Pb in the third atomic layer (between the dimer rows)", "formula": "PbGe₁₁₁H₁₆", "forms_relaxed_by_dft": 2, "bonded_neighbours_Å": {"Pb20": "Ge9 2.67, Ge12 2.67, Ge26 2.68, Ge27 2.68"}, "loewdin_charges_e": {"Pb20": 0.19, "mean of all atoms": 0.03}, "gap_eV": {"r²SCAN+rVV10": 0.19, "HSE06-D3(BJ)": 0.5}, "band_edges_from_the_vacuum_eV": {"r²SCAN+rVV10": {"highest_filled": -4.74, "lowest_empty": -4.55}, "HSE06-D3(BJ)": {"highest_filled": -4.81, "lowest_empty": -4.31}}, "dipole_e_Å": -0.06, "positions_Å": "Ge9 3.95 1.34 24.22; Ge12 7.38 4.30 24.23; Pb20 5.66 2.83 22.81; Ge26 7.12 1.32 21.16; Ge27 4.19 4.34 21.15"}, {"state": "Pb in the third atomic layer (under a dimer row)", "formula": "PbGe₁₁₁H₁₆", "forms_relaxed_by_dft": 2, "bonded_neighbours_Å": {"Pb22": "Ge30 2.67, Ge28 2.67, Ge14 2.78, Ge12 2.79, Ge6 3.16, Ge5 3.19"}, "loewdin_charges_e": {"Pb22": 0.2, "mean of all atoms": 0.03}, "gap_eV": {"r²SCAN+rVV10": 0.35, "HSE06-D3(BJ)": 0.66}, "band_edges_from_the_vacuum_eV": {"r²SCAN+rVV10": {"highest_filled": -4.82, "lowest_empty": -4.47}, "HSE06-D3(BJ)": {"highest_filled": -4.89, "lowest_empty": -4.23}}, "dipole_e_Å": -0.12, "positions_Å": "Ge5 10.60 5.05 24.86; Ge6 6.39 6.25 24.86; Ge12 7.10 4.01 24.34; Ge14 9.88 7.28 24.34; Pb22 8.48 5.66 22.56; Ge28 9.94 4.11 20.96; Ge30 7.02 7.22 20.96"}, {"state": "Pb in the fourth atomic layer (between the dimer rows)", "formula": "PbGe₁₁₁H₁₆", "forms_relaxed_by_dft": 2, "bonded_neighbours_Å": {"Pb27": "Ge38 2.65, Ge21 2.66, Ge20 2.66, Ge35 2.67"}, "loewdin_charges_e": {"Pb27": 0.18, "mean of all atoms": 0.03}, "gap_eV": {"r²SCAN+rVV10": 0.18, "HSE06-D3(BJ)": 0.5}, "band_edges_from_the_vacuum_eV": {"r²SCAN+rVV10": {"highest_filled": -4.74, "lowest_empty": -4.56}, "HSE06-D3(BJ)": {"highest_filled": -4.82, "lowest_empty": -4.32}}, "dipole_e_Å": -0.06, "positions_Å": "Ge20 5.76 2.72 22.85; Ge21 2.72 5.76 22.85; Pb27 4.28 4.28 21.29; Ge35 2.80 2.80 19.63; Ge38 5.73 5.73 19.62"}, {"state": "Pb in the fourth atomic layer (under a dimer row)", "formula": "PbGe₁₁₁H₁₆", "forms_relaxed_by_dft": 2, "bonded_neighbours_Å": {"Pb30": "Ge40 2.62, Ge38 2.66, Ge22 2.67, Ge24 2.69"}, "loewdin_charges_e": {"Pb30": 0.19, "mean of all atoms": 0.03}, "gap_eV": {"r²SCAN+rVV10": 0.39, "HSE06-D3(BJ)": 0.65}, "band_edges_from_the_vacuum_eV": {"r²SCAN+rVV10": {"highest_filled": -4.87, "lowest_empty": -4.48}, "HSE06-D3(BJ)": {"highest_filled": -4.92, "lowest_empty": -4.26}}, "dipole_e_Å": -0.13, "positions_Å": "Ge22 8.52 5.56 22.62; Ge24 5.43 8.72 22.66; Pb30 7.06 7.22 21.12; Ge38 5.56 5.56 19.69; Ge40 8.67 8.65 19.64"}, {"state": "Pb in the sixth atomic layer", "formula": "PbGe₁₁₁H₁₆", "forms_relaxed_by_dft": 2, "bonded_neighbours_Å": {"Pb44": "Ge52 2.63, Ge36 2.64, Ge38 2.64, Ge54 2.65"}, "loewdin_charges_e": {"Pb44": 0.17, "mean of all atoms": 0.03}, "gap_eV": {"r²SCAN+rVV10": 0.21, "HSE06-D3(BJ)": 0.5}, "band_edges_from_the_vacuum_eV": {"r²SCAN+rVV10": {"highest_filled": -4.77, "lowest_empty": -4.56}, "HSE06-D3(BJ)": {"highest_filled": -4.83, "lowest_empty": -4.33}}, "dipole_e_Å": -0.09, "positions_Å": "Ge36 8.53 2.65 19.86; Ge38 5.53 5.75 19.87; Pb44 7.05 4.22 18.35; Ge52 5.56 2.73 16.77; Ge54 8.59 5.76 16.84"}, {"state": "Pb in the ninth atomic layer", "formula": "PbGe₁₁₁H₁₆", "forms_relaxed_by_dft": 2, "bonded_neighbours_Å": {"Pb70": "Ge59 2.63, Ge77 2.63, Ge76 2.63, Ge62 2.64"}, "loewdin_charges_e": {"Pb70": 0.17, "mean of all atoms": 0.03}, "gap_eV": {"r²SCAN+rVV10": 0.18, "HSE06-D3(BJ)": 0.49}, "band_edges_from_the_vacuum_eV": {"r²SCAN+rVV10": {"highest_filled": -4.75, "lowest_empty": -4.57}, "HSE06-D3(BJ)": {"highest_filled": -4.82, "lowest_empty": -4.33}}, "dipole_e_Å": -0.07, "positions_Å": "Ge59 4.13 4.13 15.59; Ge62 7.18 7.17 15.65; Pb70 5.66 5.66 14.10; Ge76 7.17 4.15 12.57; Ge77 4.15 7.17 12.57"}]}, "notes_on_the_results": {"doubts": ["The slab is bonded otherwise in the state “Pb in the fourth atomic layer (under a dimer row)” than in “Pb in the ninth atomic layer” (Ge2–Ge24 formed), so the energy between them includes that rebuilding."]}, "run_times": ["r²SCAN+rVV10 relaxation in our DFT code, with the learned potential PET-MAD choosing the steps, 18 runs (128 atoms): 189 to 819 s each on 16 vCPUs (AMD EPYC, Intel Xeon).", "r²SCAN+rVV10 single point in our DFT code, with a search for lower electronic states, 18 runs (128 atoms): 407 to 1,450 s each on 16 vCPUs (AMD EPYC, AMD EPYC 9755, Intel Xeon, Intel Xeon 6975P-C).", "rev-vdW-DF2 single point in our DFT code, with a search for lower electronic states, 8 runs (128 atoms): 272 to 2,109 s each on 16 vCPUs (AMD EPYC, Intel Xeon, Intel Xeon 6975P-C).", "RPBE single point in our DFT code, with a search for lower electronic states, 8 runs (128 atoms): 291 to 622 s each on 16 vCPUs (AMD EPYC, AMD EPYC 9755, Intel Xeon 6975P-C).", "HSE06-D3(BJ) single point in our DFT code, with a search for lower electronic states, 8 runs (128 atoms): 36 to 40 s each on one H100."]}